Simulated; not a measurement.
{"formula": "SrAs", "space_group": "P-62m", "property": "self-trapping of a carrier as a small polaron", "of": {"carrier": "electron"}, "method": {"name": "r²SCAN+rVV10 supercell at one k-point, searched from several distortions in PBEsol, with the carrier's self-interaction avoided by taking its energy from an orbital of the distorted, neutral cell and its forces from a run with a twentieth of it, and corrected for the cell's size", "program": "VASP 6.6.1, with our DFT code for the permittivities, and pydefect 0.10.1 for the correction", "known_error": "In 34 cases in oxides and halides, of which only three were free holes, it agreed with measurement on whether a carrier traps itself."}, "caution": "Some of these results are doubtful; see the notes after them.", "values": {"trapping_energy_eV": null}, "structure": {"cell": {"a": 8.268, "c": 6.188}, "sites": [["Sr", "3f", 0.3116, 0, 0], ["Sr", "3g", 0.646, 0, 0.5], ["As", "2e", 0, 0, 0.298], ["As", "4h", "1/3", "2/3", 0.2076]], "relaxed_in": "r²SCAN+rVV10", "starting_structure": "a calculated one from the Materials Project"}, "ground_state": {"method": "r²SCAN+rVV10", "program": "our DFT code", "energy_above_hull_meV_per_atom": 0, "magnetic_order": "none"}, "notes_on_the_results": {"notes": ["The supercell has 48 atoms, and its images lie 10.3 Å apart. In that cell, at one mean-value k-point, away from Γ, VASP relaxed four starting distortions with PBEsol, and then with r²SCAN+rVV10 the two lowest that stayed localised. In r²SCAN+rVV10, at that k-point, the undistorted cell's lowest empty orbital is 74% on As and 26% on Sr, counting only what lies within spheres about the atoms, which would miss much of it if it is s-like. The electron's level is the energy of the lowest empty orbital of the distorted, neutral cell.", "Self-trapping energy: not settled, since from one starting structure its level reached the other band edge, which a semilocal gap puts too near, and the method can't follow it there.", "In the lowest state whose relaxation finished in r²SCAN+rVV10, the electron gains 0.01 eV over a free one at the conduction-band bottom, and its level lies 0.53 eV below that edge. These numbers, and the structure below, are only for information and may be wrong.", "20% of its orbital is on one As, with 57% in all on three more As, up to 6.2 Å away. The first As's bond to As, of 2.46 Å, lengthens by 0.21 Å, and its 6 bonds to Sr, of 3.16 to 3.19 Å, shorten by between 0.03 and 0.08 Å. Another bond of 2.46 Å, between two As, lengthens by 0.17 Å.", "These energies already include pydefect's correction for the cell's small size, mostly for the ions' polarisation beyond it. It lowers the electron's energy by 0.08 eV and deepens its level by 0.16 eV, but those parts depend on the supercell. The correction uses a high-frequency permittivity of 6.0 to 10.0 by axis, and a static permittivity of 9.4 to 15.6 by axis.", "The remaining notes are on the crystal's structure and ground state.", "In r²SCAN+rVV10, a gap as narrow as this crystal's is often half the real one, or less."]}, "run_times": {"this_property": ["Our DFT code, r²SCAN single point, 2 runs (12 atoms): 14 s (36 k-points) and 22 s (150 k-points) on 4 vCPUs (AMD EPYC).", "Our DFT code, r²SCAN single point with band energies (12 atoms, 80 k-points, bands at 64 k-points): 15 s on 16 vCPUs (AMD EPYC).", "Our DFT code, r²SCAN single point with band energies, 2 runs (12 atoms, 80 k-points): 16 s (bands at 6 k-points) and 21 s (bands at 12 k-points) on 4 vCPUs (AMD EPYC).", "Our DFT code, r²SCAN DFPT Γ-point phonons, permittivity and Born charges with their ground state (12 atoms, 80 k-points, 252-point k-mesh for the density and further k-points of its own for the field's response): 2.8 min on 16 vCPUs (AMD EPYC).", "pydefect, finite-size charge corrections, 6 runs: 3 to 6 s each on 4 vCPUs (AMD EPYC), summing to 22 s."]}}